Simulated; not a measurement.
{"formula": "Ti6CoGa2", "space_group": "P-62m", "property": "magnetic moments under pressure", "method": {"name": "r²SCAN, from cells of slightly less and more volume with the shape and atoms relaxed, at 0 K", "program": "dft", "known_error": "In our tests of r²SCAN on three strongly magnetic metals, the net moment's fall with pressure was within 12% of the measured one in two of them, but three times too small in YFe₂, and in 29 crystals whose d ln m/d ln V was 1 or more, another meta-GGA found no magnetic order in half, and typically differed by a factor of two in the rest."}, "notes": ["The remaining notes are on the crystal's structure and ground state.", "r²SCAN puts the magnetic metals Cr, Fe and Co too low in energy beside many of their compounds, so one that has been made can seem unstable, most of all where that element is among its competing phases.", "r²SCAN can give a metal moments that are too large, or that the real one lacks, and can choose the wrong order."], "values": {"log_moment_slope_with_log_volume": 4.35, "hydrostatic_bulk_modulus_GPa": 126}, "structure": {"cell": {"a": 7.31, "c": 3.086}, "sites": [["Ti", "3f", 0.3964, 0, 0], ["Ti", "3g", 0.7488, 0, 0.5], ["Co", "1a", 0, 0, 0], ["Ga", "2d", "1/3", "2/3", 0.5]], "relaxed_in": "r²SCAN", "starting_structure": "a calculated one from the Alexandria database"}, "ground_state": {"method": "r²SCAN", "program": "dft", "energy_above_hull_meV_per_atom": 22, "magnetic_order": "antiferromagnetic"}, "notes_on_the_results": {"notes": ["With 2% less and more volume (steps of 0.02 in ln V), and the shape and atoms relaxed, in the same magnetic order, the pressure changes by +2.63 and −2.41 GPa, which is a bulk modulus of 126 GPa. Each 1% of volume changes a by 0.29% and c by 0.41%.", "The integral of the spin density's size, which is 0.36 μB per atom, changes by −8.47% when squeezed and by +8.91% when stretched, so d ln m/d ln V is 4.35."]}, "run_times": {"this_property": ["r²SCAN relaxation in a fixed cell, 8 runs (18 atoms, 320 k-points, spin-polarised): from 3.0 min (3 steps) to 5.0 min (4 steps) on 16 vCPUs (AMD EPYC), summing to 30 min."]}}